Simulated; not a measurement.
{"film": "amorphous InGaZnO₄ (cooled at 3 K/ps)", "defect": "one added H", "method": "Plane-wave PAW DFT in VASP 6.6.1, with the potentials In_d, Ga_d_GW, Zn, O and H, at 450 eV, in a periodic amorphous cell of about 72 metal atoms, made self-consistent at the one k-point (¼, ¼, ¼). Each run begins with a rough one in PBEsol, which in a charged cell gives a BRMIX warning, as it starts from neutral atoms. Every run is a single point at a structure that r²SCAN relaxed in our DFT code, in a cell that a learned potential had quenched. A defect's structure is a minimum from a search about one site. It needn't be the lowest there, nor its charge the stable one. The cell has one defect for about 100 O, and a uniform background cancels any charge. Its O are matched to the perfect film's by the least movement, which also names any vacant site, and a distance from the defect is from the nearest of that site and its H. r²SCAN and LAK are meta-GGAs, and HSE06 is a screened hybrid. A quadrupole coupling, as NMR sees it, is C_Q = eQV_zz/h, where V_zz is the largest principal value in size of the electric field gradient at the nucleus, with the atoms at rest and no spin. η is that tensor's asymmetry, from 0 to 1, and near 1 the sign of C_Q means little. Q is 2.85783 for ²H, −25.58 for ¹⁷O, 772 for ¹¹⁵In, 107 for ⁷¹Ga and 122 for ⁶⁷Zn, in mb (Pyykkö, Mol. Phys. 116, 1328, 2018), the last good to 8%. The cores are frozen, so their polarisation is left out. The atoms described are any H, any hydroxyl's O, the nearest metal to any H on metal and, where electrons are trapped, the nearby metal or pair of metals whose spheres gain most s electrons in r²SCAN. Beside an H, those must also match the metals that hold the electrons in our DFT code. If that leaves no O or no metal, the most changed one is added, which is that within 4 Å whose 1s level the defect moves most, up or down. In, Ga and Zn count as bonded to O within 2.65, 2.35 and 2.5 Å, and to H within 2.45, 2.2 and 2.25, and H to O within 1.3.", "film's_making": "The film is modelled by 8 cubic, periodic and stoichiometric cells of 168 atoms, with no surface and no hydrogen of their own. A learned potential cooled each from a melt, at 3 K/ps from 1,900 to 700 K, at no pressure. r²SCAN relaxed the cells to zero pressure, though a cube keeps a shear stress of about 1 GPa, and aged them: it put a vacancy (neutral, and +2) or a proton at each O, or a hydride beside each metal atom, relaxed, undid that and relaxed again, and kept any form that was over 0.04 eV lower with no O–O or metal–metal bond. A wider search can still find lower ones. A sputtered or ALD film isn't made so, and its structure may differ.", "known_errors": "Against PySCF's r²SCAN with all electrons in 11 small molecules, the gradients at In, Ga and Zn were on average 10 to 12% too small with the usual potentials, and 2 to 4% with semicore ones, which free the next s and p shells. With either they were about 4% too small at O, and 3% too large at H. In four cells of amorphous InGaZnO₄, semicore potentials raised In's by 10%, Ga's by 9% and Zn's by 4%. No value here is corrected for that. In five defects' cells with the usual potentials, a cutoff of 600 eV or four k-points moved an element's in r²SCAN by under 1% on average. No larger cell was tried, and no second code has repeated a film.", "lab_check": "Against seven measured couplings of Zn, Ga and O in crystalline oxides and hydroxides, r²SCAN's median miss was 20%, which misses our bar of 15%, LAK's 20% and HSE06's 18%. r²SCAN's were 20 to 26% too small at three Ga, 43% at the one Zn, and up to 17% too large at three O. With semicore potentials, which we tried afterwards, its median miss was 18%. We found none at In or H, or in a film.", "series": "Quadrupole couplings: added H atoms in amorphous InGaZnO₄ (cooled at 3 K/ps)", "cell": {"name": "cell 5, site 73", "atoms_with_no_defect": "In24 Ga24 Zn24 O96", "side_Å": 12.88, "film's_density_g/cm³": 5.88}, "charge": "+1", "hydrogen_is": "a hydroxyl", "atoms_within_4_Å_of_the_defect_or_described_below,_by_their_numbers_in_this_cell,_xyz_in_Å": "H 168: 0.00 0.00 0.00; O 98: 0.42 -0.65 -0.63; O 86: -0.81 1.33 0.72; Zn 51: -2.16 0.54 -0.36; Ga 45: 0.50 0.52 -2.30; Zn 65: 2.41 -0.11 -0.02; O 136: 1.87 -0.13 1.81; In 14: -0.65 -2.52 -0.27; Zn 66: 0.35 1.29 2.29; O 149: -1.39 0.61 -2.19; O 73: -0.48 -1.96 1.88; O 74: 1.03 2.09 -1.50; O 135: -2.43 -1.37 -0.31; In 21: -0.14 3.16 -0.12; O 80: 2.43 -0.11 -2.06; Zn 67: 1.41 -1.95 2.46; In 9: -1.83 -0.68 3.09; O 117: 1.15 3.10 1.90; O 143: -0.10 0.15 3.86; O 144: 1.16 -3.55 -1.07; In 2: 2.24 -2.26 -2.29; O 85: 3.48 -1.85 -0.29; O 95: 0.63 -1.71 -3.53; O 125: 3.60 1.66 0.47", "about_this_form": ["A wider search in r²SCAN has since found a lower form at this site and charge."], "nuclei": [{"nucleus": "²H of atom 168", "is": "a hydroxyl's H", "neighbours_(and_how_many_O_each_metal_has)": "nearest O at 1.001 and 1.71 Å; its O has Ga at 2.04 Å (5 O), Zn at 2.16 Å (5 O), In at 2.18 Å (6 O)", "C_Q_MHz": {"r²SCAN": 0.19, "LAK": 0.187, "HSE06": 0.191}, "η": {"r²SCAN": 0.03, "LAK": 0.03, "HSE06": 0.03}}, {"nucleus": "¹⁷O of atom 98", "is": "a hydroxyl's O", "neighbours_(and_how_many_O_each_metal_has)": "Ga at 2.04 Å (5 O), Zn at 2.16 Å (5 O), In at 2.18 Å (6 O); H at 1.001 Å", "from_the_defect_Å": 1.0, "in_the_perfect_film": "Ga at 1.91 Å (5 O), In at 2.09 Å (6 O), Zn at 2.09 Å (5 O), In at 2.29 Å (6 O)", "moved_from_there_Å": 0.5, "in_the_perfect_film_in_r²SCAN": {"C_Q_MHz": -3.6, "η": 0.48}, "C_Q_MHz": {"r²SCAN": -4.57, "LAK": -4.93, "HSE06": -4.53}, "η": {"r²SCAN": 0.83, "LAK": 0.72, "HSE06": 0.87}}, {"nucleus": "¹¹⁵In of atom 2", "is": "the most changed metal within 4 Å", "neighbours": "O at 2.09, 2.11, 2.11, 2.16 and 2.39 Å; nearest metal Zn at 3.13 Å", "from_the_defect_Å": 3.92, "in_the_perfect_film": "O at 2.09, 2.14, 2.19, 2.19, 2.29 and 2.32 Å; nearest metal Zn at 2.93 Å", "moved_from_there_Å": 0.21, "in_the_perfect_film_in_r²SCAN": {"C_Q_MHz": 145, "η": 0.68}, "C_Q_MHz": {"r²SCAN": 248, "LAK": 244, "HSE06": 261}, "η": {"r²SCAN": 0.99, "LAK": 0.99, "HSE06": 0.99}}], "other_atoms_within_4_Å": {"columns": "the atom (and its neighbours), its distance from the defect in Å, C_Q in MHz in the perfect film in r²SCAN, the same here in r²SCAN, LAK and HSE06, and η here in r²SCAN", "rows": ["O 86 (InZn2) 1.71 4.89 4.51 4.23 4.67 0.04", "Zn 51 (4 O) 2.26 -21.4 13.4 13.9 13.8 0.77", "Ga 45 (5 O) 2.41 12.4 12.1 12.2 12.3 0.51", "Zn 65 (5 O) 2.42 -31.3 -28.0 -28.5 -28.9 0.24", "O 136 (Zn4) 2.60 -1.68 -1.53 -1.51 -1.53 0.97", "In 14 (6 O) 2.61 -108 -87 -86 -92 0.68", "Zn 66 (5 O) 2.66 -14.9 -15.4 -15.7 -15.8 0.05", "O 149 (Ga2Zn) 2.67 4.32 4.69 4.35 4.87 0.88", "O 73 (In2GaZn) 2.76 -1.95 1.88 1.85 1.93 0.93", "O 74 (In2Ga) 2.77 3.90 4.21 3.84 4.47 0.34", "O 135 (InGaZn) 2.81 3.77 4.10 3.77 4.32 0.04", "In 21 (6 O) 3.16 240 228 225 238 0.88", "O 80 (In2GaZn) 3.19 -2.66 -2.93 -2.79 -3.06 0.55", "Zn 67 (5 O) 3.44 27.2 26.9 27.5 27.2 0.24", "In 9 (5 O) 3.66 319 303 301 321 0.50", "O 117 (In2Zn2) 3.82 2.52 2.34 2.22 2.40 0.65", "O 143 (In2Zn2) 3.86 -4.37 -4.30 -4.07 -4.56 0.58", "O 144 (In3Ga) 3.89 -2.76 -3.00 -2.82 -3.18 0.46", "O 85 (In2GaZn) 3.96 -3.53 -3.38 -3.24 -3.51 0.95", "O 95 (InGaZn) 3.97 5.03 3.45 3.16 3.62 0.23", "O 125 (InZn3) 3.99 -2.26 2.39 -2.23 2.57 0.97"]}, "run_times": ["r²SCAN ground state, with core levels and field gradients, in VASP, 2 runs (168 to 169 atoms): 634 to 863 s each on 16 vCPUs (AMD EPYC, Intel Xeon).", "LAK ground state, with core levels and field gradients, in VASP (169 atoms): 936 s on 16 vCPUs (Intel Xeon).", "HSE06 ground state, with core levels and field gradients, in VASP (169 atoms): 2,682 s on 16 vCPUs (Intel Xeon)."]}